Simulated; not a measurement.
{"formula": "La3PdGa3", "space_group": "C2/m", "property": "Bader charges", "method": {"name": "r²SCAN, with Bader's analysis of the density", "program": "our DFT code", "known_error": "In our tests on over 100 crystals, our DFT code's and VASP's mean charges of an element differed by 0.01 e in the median, and by about 0.3 e at most, in perchlorates, where our DFT code's match a calculation with all the electrons."}, "notes": ["Sites are numbered by element in the order of the structure's list, and are given only where an element's atoms differ by 0.05 e or more.", "A Bader charge is not an oxidation state: in a salt it's usually smaller, and in an alloy it also counts how the atoms share the space.", "Our own script averages the atoms' charges, and gives any maximum of the density on a bond between two like atoms of a non-metal or metalloid to those atoms.", "Electrons between the atoms, as in an electride, count as an atom's unless the density has a maximum there."], "values": {"mean_charges_e": {"La": 1.36, "Pd": -1.14, "Ga": -0.98}, "charges_of_unlike_sites_e": {"La1": 1.33, "La2": 1.25, "La3": 1.5, "Ga1": -0.55, "Ga2": -1.15, "Ga3": -1.24}, "mean_basin_volumes_Å3": {"La": 25.3, "Pd": 25.6, "Ga": 26.5}}, "structure": {"cell": {"a": 11.187, "b": 4.521, "c": 15.242, "beta": 110.03}, "sites": [["La", "4i", 0.0274, 0, 0.2684], ["La", "4i", 0.1787, 0, 0.5735], ["La", "4i", 0.3181, 0, 0.8922], ["Pd", "4i", 0.3934, 0, 0.1219], ["Ga", "4i", 0.0646, 0, 0.9491], ["Ga", "4i", 0.3204, 0, 0.2738], ["Ga", "4i", 0.4722, 0, 0.5768]], "relaxed_in": "r²SCAN", "starting_structure": "a calculated one from the Alexandria database"}, "ground_state": {"method": "r²SCAN", "program": "our DFT code", "energy_above_hull_meV_per_atom": 41, "magnetic_order": "none"}, "run_times": {"this_property": ["Our DFT code, r²SCAN single point with Bader charges (14 atoms, 288 k-points): 35 s on 16 vCPUs (AMD EPYC)."]}}